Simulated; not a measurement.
{"formula": "La6GeSi2", "space_group": "Immm", "property": "plasma frequency and Fermi velocity", "method": {"name": "r²SCAN", "program": "The DFT code and BoltzTraP2 26.3.1", "known_error": "In our tests on 28 metals, its plasma frequencies missed the measured ones by 13% in the median and were mostly too high, most of all in the magnets Fe and FeSn, at 1.7 and 2.6 times the measured."}, "notes": ["BoltzTraP2 interpolated the bands from 476 irreducible k-points. The sums over the Fermi surface are at 300 K, without spin–orbit coupling. The plasma frequency is Drude's, unscreened. All electrons are taken to have one mean free path λ, which isn't calculated. Correlations that make electrons heavier are left out.", "These are the figures of the magnetic order that is given, and can change much with that order."], "caution": "The crystal's structure or ground state is in some doubt; see the notes after the results.", "values": {"plasma_frequency_eV": 1.44, "rms_fermi_velocity_1e5_m_per_s": 1.58, "resistivity_times_mean_free_path_1e-16_ohm_m2": 41.3, "lowest_plasma_frequency_eV": 1.19, "highest_plasma_frequency_eV": 1.57, "resistivity_times_mean_free_path_along_best_axis_1e-16_ohm_m2": 35.7, "resistivity_times_mean_free_path_along_worst_axis_1e-16_ohm_m2": 57.3, "spin_polarisation_of_current_percent": 4}, "structure": {"cell": {"a": 9.788, "b": 10.279, "c": 10.678}, "sites": [["La", "8l", 0, 0.1994, 0.2425], ["La", "8m", 0.2854, 0, 0.3225], ["La", "8n", 0.2652, 0.1822, 0], ["Ge", "2a", 0, 0, 0], ["Ge", "2c", 0.5, 0.5, 0], ["Si", "4g", 0, 0.3805, 0], ["Si", "4j", 0.5, 0, 0.1112]], "relaxed_in": "r²SCAN", "starting_structure": "a calculated one from the Alexandria database"}, "ground_state": {"method": "r²SCAN", "program": "dft", "energy_above_hull_meV_per_atom": 55, "magnetic_order": "ferromagnetic", "kind_of_order_is_decided_in_this_method": false}, "notes_on_the_results": {"notes": ["The plasma frequency is 1.57 eV along b, 1.55 along c and 1.19 along a, with a root mean square of 1.44.", "The resistivity times λ is 35.7 × 10⁻¹⁶ Ω m² along b, 36.7 along c and 57.3 along a, with a harmonic mean of 41.3.", "The mean plasma frequency is 1.04 eV for the majority spin and 1.00 eV for the minority spin, which add in squares. In these sums the two spins have 0.60 and 0.36 states per eV and atom, with root-mean-square velocities of 1.44 and 1.78 × 10⁵ m/s. With one relaxation time, the current's spin polarisation is 4%, in favour of the majority spin.", "The remaining notes are on the crystal's structure and ground state.", "The magnetic order is undecided, since the lowest states are too close to rank with confidence. DFT often gives a metal weak moments that the real one lacks, so this one's may not be real."]}, "run_times": {"this_property": ["r²SCAN single point with band energies, 7 runs (18 atoms, 192 k-points, spin-polarised): from 95 s (bands at 38 k-points) to 5.0 min (bands at 320 k-points) on 16 vCPUs (AMD EPYC), summing to 24 min.", "BoltzTraP2, band interpolation and Boltzmann transport, 4 runs (18 atoms): from 4 s (20 bands, 38 irreducible k-points) to 7 s (22 bands, 476 irreducible k-points) on 4 vCPUs (AMD EPYC), summing to 21 s.", "Together these used 6.5 vCPU-hours."]}}